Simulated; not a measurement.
{"formula": "WMo2Te4S2", "space_group": "P3m1", "property": "relaxed structure and formation energy", "method": {"name": "r²SCAN+rVV10", "program": "our DFT code", "known_error": "On layered crystals in our tests, it missed measured formation enthalpies by 0.08 eV per atom and volumes by 1.9% on average. Its competing phases and elements may have used one too. Put on one zero, their energies agreed within 0.13 meV per atom in nine of ten, but about one magnetic run in fifty ended in another state."}, "notes": ["The values with spin–orbit coupling rest on a further run, with no atom moved. All the others leave it out. In our tests on six compounds, our DFT code and VASP differed by 0.01 eV per atom on average in the coupling's effect on the formation energy.", "The hull is built from a list of measured and predicted phases of these elements, in the same method. Most of those were relaxed by a learned potential and then loosely by DFT, which in a few left the potential's cell as it was.", "In our tests the cohesive energies of 22 transition metals missed by 0.4 eV per atom on average, and a compound carries its elements' errors in proportion.", "A label such as Mo1 counts that element's sites, in the structure's order.", "The formation energy is relative to bcc W, bcc Mo, trigonal Te and orthorhombic S₈."], "caution": "Some of these results are doubtful; see the notes after them.", "structure": {"cell": {"a": 3.396, "c": 21.187}, "sites": [["W", "1a", 0, 0, 0], ["Mo", "1a", 0, 0, 0.3441], ["Mo", "1b", "1/3", "2/3", 0.686], ["Te", "1a", 0, 0, 0.5986], ["Te", "1a", 0, 0, 0.7734], ["Te", "1b", "1/3", "2/3", 0.2567], ["Te", "1b", "1/3", "2/3", 0.4315], ["S", "1b", "1/3", "2/3", 0.0704], ["S", "1b", "1/3", "2/3", 0.9295]], "relaxed_in": "r²SCAN+rVV10", "before_relaxation": {"source": "a calculated one from the Alexandria database", "space_group": "P3m1", "cell": {"a": 3.415, "c": 23.035}, "sites": [["W", "1a", 0, 0, 0], ["Mo", "1a", 0, 0, 0.3485], ["Mo", "1b", "1/3", "2/3", 0.6821], ["Te", "1a", 0, 0, 0.601], ["Te", "1a", 0, 0, 0.7632], ["Te", "1b", "1/3", "2/3", 0.2674], ["Te", "1b", "1/3", "2/3", 0.4296], ["S", "1b", "1/3", "2/3", 0.0651], ["S", "1b", "1/3", "2/3", 0.9348]]}}, "values": {"formation_energy_eV_per_atom": -0.418, "energy_above_hull_meV_per_atom": 92, "cohesive_energy_eV_per_atom": 4.48, "band_gap_eV": 0.0, "states_at_fermi_level_per_eV_per_atom": 0.06, "unenhanced_sommerfeld_coefficient_mJ_per_K2_per_mol_of_atoms": 0.14, "density_g_per_cm3": 7.45, "volume_Å3_per_atom": 23.52, "magnetic_order": "none", "formation_energy_with_spin_orbit_eV_per_atom": -0.403, "band_gap_with_spin_orbit_eV": 0.0, "states_at_fermi_level_with_spin_orbit_per_eV_per_atom": 0.07, "dimensions_of_bonding": 2, "is_polar": true, "nearest_neighbours_Å": {"W–S": 2.46, "Mo–Te": 2.7}, "neighbours": {"W": "6 S (3 at 2.46 and 3 at 2.47 Å) and 6 W at 3.40 Å [WS₆ trigonal prism]", "Mo1 and Mo2": "6 Te at 2.70 Å [MoTe₆ trigonal prism]", "Te1, Te2, Te3 and Te4": "3 Mo at 2.70 Å", "S1 and S2": "3 W at 2.46 to 2.47 Å"}, "shortest_distances_of_other_pairs_Å": {"Mo–Mo": 3.4}, "lowest_mixture_of_other_formulas": [{"formula": "MoTe2", "space_group": "P6_3/mmc", "share_of_atoms": 0.667, "formation_energy_eV_per_atom": -0.306, "structure_is_from": "the Materials Project"}, {"formula": "WS2", "space_group": "P6_3/mmc", "share_of_atoms": 0.333, "formation_energy_eV_per_atom": -0.916, "structure_is_from": "the Materials Project"}], "energy_above_that_mixture_meV_per_atom": 92}, "notes_on_the_results": {"notes": ["DFT reaches this structure both by itself and after a learned potential has taken the relaxation's first steps. No distortion of lower symmetry was looked for, except any that an order of spins or orbitals brings, so the crystal may be unstable against one.", "The states at the Fermi level are averaged over about 0.1 eV. Its bands overlap so little that this average may be what gives it most of them, so they and the Sommerfeld coefficient are only rough.", "Through its 6 S, W shares edges with 6 W. Through its 6 Te, each Mo shares edges with 6 Mo.", "The strongest bonds, judged by their lengths, form layers, and the shortest contact between those is Te–S at 3.84 Å.", "Another structure of this formula, one from the Materials Project in space group P-6m2, lies 1 meV per atom above the crystal, which counts as a tie, and has nearly the same volume.", "No lower state came from starting with parallel spins.", "Any gap is under 0.05 eV, as the valence and conduction bands touch or nearly do. They are at most 0.02 eV apart.", "With spin–orbit coupling any gap is at most 0.02 eV.", "Its bands, in r²SCAN+rVV10, touch or overlap only slightly, and that functional can close a real gap."]}, "run_times": {"relaxation_and_ground_state": ["The learned potential PET-MAD, first guess at the structure, which DFT may not use (9 atoms): 15 s on 4 vCPUs (AMD EPYC).", "Our DFT code, r²SCAN+rVV10 single point, 6 runs (9 atoms): from 10 s (225 k-points, light settings) to 18 s (225 k-points, spin-polarised, light settings) on 4 vCPUs (AMD EPYC), summing to 91 s.", "Our DFT code, r²SCAN+rVV10 relaxation, 3 runs (9 atoms): from 11 s (225 k-points, 4 steps) to 16 s (144 k-points, 7 steps) on 16 vCPUs (AMD EPYC), summing to 39 s.", "Our DFT code, r²SCAN+rVV10 relaxation, 2 runs (9 atoms): 15 s (98 k-points, 2 steps) and 17 s (49 k-points, 6 steps) on 4 vCPUs (AMD EPYC).", "Our DFT code, r²SCAN+rVV10 single point with band energies, 2 runs (9 atoms, 288 k-points): 14 s (bands at 170 k-points) and 25 s (bands at 350 k-points) on 16 vCPUs (AMD EPYC).", "Our DFT code, r²SCAN+rVV10 single point with band energies (9 atoms, 288 k-points, bands at 11 k-points): 18 s on 4 vCPUs (AMD EPYC).", "Our DFT code, r²SCAN+rVV10 single point with density of states (9 atoms, 144 k-points, 1,152-point k-mesh for the density of states): 19 s on 16 vCPUs (AMD EPYC).", "Our DFT code, r²SCAN+rVV10+SOC single point with density of states (9 atoms, 144 k-points, 1,152-point k-mesh for the density of states): 99 s on 16 vCPUs (AMD EPYC).", "Our DFT code, r²SCAN+rVV10+SOC single point with band energies (9 atoms, 144 k-points, bands at 11 k-points): 18 s on 16 vCPUs (AMD EPYC).", "Together these used 67 vCPU-minutes."]}}